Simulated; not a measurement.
{"formula": "Na2AgSbCl6", "space_group": "R3", "property": "effective masses", "method": {"name": "r²SCAN+rVV10 without spin–orbit coupling or phonons, as the bare bands' conductivity masses, averaged over each edge's carriers at 300 K", "program": "The DFT code and BoltzTraP2 26.3.1", "known_error": "In our tests against HSE06 with spin–orbit coupling, r²SCAN's mean masses were 8% off for the electrons of 12 semiconductors and 13% off for the holes of nine, which were mostly too light."}, "notes": ["A carrier's mass is the harmonic mean over directions.", "The distance to the next band is the least at one k-point, among the states within 0.1 eV of the edge.", "Spin–orbit coupling on its heavy atoms can change the masses markedly.", "Coordinates of k are in the reciprocal axes of the conventional cell.", "The remaining notes are on the crystal's structure and ground state.", "r²SCAN+rVV10 puts Cu's and Ag's filled d levels too high, so such a compound's gap is typically 1 to 2 eV too narrow, and can close."], "structure": {"cell": {"a": 6.873, "c": 18.449}, "sites": [["Na", "3a", 0, 0, 0], ["Na", "3a", 0, 0, 0.4921], ["Ag", "3a", 0, 0, 0.1974], ["Sb", "3a", 0, 0, 0.6895], ["Cl", "9b", 0.0351, 0.3463, 0.7656], ["Cl", "9b", 0.0346, 0.6746, 0.2658]], "relaxed_in": "r²SCAN+rVV10", "starting_structure": "a calculated one from the Alexandria database"}, "values": {"electron_mass_mₑ": 0.94, "electron_masses_by_direction_mₑ": {"in the ab plane": 1.2, "along c": 0.65}, "electron_density_of_states_mass_mₑ": 2.1, "effective_density_of_conduction_states_at_300_K_per_cm3": 7.4e+19, "conduction_bottom_at": "zone-boundary point k = (0.5, 0, 0.5)", "distance_to_the_next_conduction_band_eV": 0.71, "hole_mass_mₑ": 1.1, "hole_masses_by_direction_mₑ": {"in the ab plane": 1.1, "along c": 0.93}, "hole_density_of_states_mass_mₑ": 2.4, "effective_density_of_valence_states_at_300_K_per_cm3": 9.5e+19, "valence_top_at": "zone-boundary point k = (0, 0.5, 1)", "distance_to_the_next_valence_band_eV": 0.66}, "ground_state": {"method": "r²SCAN+rVV10", "program": "dft", "energy_above_hull_meV_per_atom": 30, "magnetic_order": "none"}, "run_times": {"this_property": ["r²SCAN+rVV10 single point with band energies (10 atoms, 50 k-points, bands at 40 k-points): 9 s on 4 vCPUs (AMD EPYC).", "r²SCAN+rVV10 single point with band energies, 4 runs (10 atoms, 50 k-points): from 12 s to 26 s (both of those: bands at 320 k-points) on 16 vCPUs, summing to 78 s.", "BoltzTraP2, band interpolation and Boltzmann transport (10 atoms, 2 bands, 552 irreducible k-points): 4 s on 4 vCPUs (Intel Xeon).", "Together these used 22 vCPU-minutes."]}}